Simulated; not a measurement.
{"formula": "Mg5Rh6As", "space_group": "Immm", "property": "Bader charges", "method": {"name": "r²SCAN, with Bader's analysis of the density", "program": "our DFT code", "known_error": "In our tests on over 100 crystals, our DFT code's and VASP's mean charges of an element differed by 0.01 e in the median, and by about 0.3 e at most, in perchlorates, where our DFT code's match a calculation with all the electrons."}, "notes": ["Sites are numbered by element in the order of the structure's list, and are given only where an element's atoms differ by 0.05 e or more.", "A Bader charge is not an oxidation state: in a salt it's usually smaller, and in an alloy it also counts how the atoms share the space.", "Our own script averages the atoms' charges, and gives any maximum of the density on a bond between two like atoms of a non-metal or metalloid to those atoms.", "Electrons between the atoms, as in an electride, count as an atom's unless the density has a maximum there."], "values": {"mean_charges_e": {"Mg": 1.59, "Rh": -1.32, "As": -0.03}, "charges_of_unlike_sites_e": {"Rh1": -1.08, "Rh2": -1.44}, "mean_basin_volumes_Å3": {"Mg": 5.1, "Rh": 22.2, "As": 14.6}}, "structure": {"cell": {"a": 4.343, "b": 6.159, "c": 12.966}, "sites": [["Mg", "2a", 0, 0, 0], ["Mg", "4i", 0, 0, 0.3236], ["Mg", "4j", 0.5, 0, 0.1647], ["Rh", "4h", 0, 0.2314, 0.5], ["Rh", "8l", 0, 0.2603, 0.1594], ["As", "2d", 0.5, 0, 0.5]], "relaxed_in": "r²SCAN", "starting_structure": "a calculated one from the Alexandria database"}, "ground_state": {"method": "r²SCAN", "program": "our DFT code", "energy_above_hull_meV_per_atom": 0, "magnetic_order": "none"}, "run_times": {"this_property": ["Our DFT code, r²SCAN single point with Bader charges (12 atoms, 540 k-points): 12 s on 16 vCPUs (AMD EPYC)."]}}